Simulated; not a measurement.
{"film": "amorphous In–Zn oxide (In:Zn = 1:3)", "defect": "an oxygen vacancy", "method": "Plane-wave PAW DFT in VASP 6.6.1, with the potentials In_d, Ga_d_GW, Zn, O and H, at 450 eV, in a periodic amorphous cell of about 72 metal atoms, made self-consistent at the one k-point (¼, ¼, ¼). Each run begins with a rough one in PBEsol, which in a charged cell gives a BRMIX warning, as it starts from neutral atoms. Every run is a single point at a structure that r²SCAN relaxed in our DFT code, in a cell that a learned potential had quenched. A defect's structure is a minimum from a search about one site. It needn't be the lowest there, nor its charge the stable one. The cell has one defect for about 100 O, and a uniform background cancels any charge. Its O are matched to the perfect film's by the least movement, which also names any vacant site, and a distance from the defect is from the nearest of that site and its H. The O K edge is the absorption of X-rays by one O's 1s electron, in the dipole approximation, as the mean of three polarisations. The cell is made self-consistent, without spin, with a whole 1s electron or half of one taken from that O and from the cell, in the meta-GGA r²SCAN or LAK. With that density held, the empty levels are found at four special k-points. A line's energy is its level, plus the cost in total energy of the whole hole in the same functional, plus one constant for each method, which puts crystalline ZnO's highest peak at 537.6 eV, the median of seven published spectra, which span 1.1 eV. Lines are Gaussians, 1 eV wide at half height, and there are no vibrations or excitations of a second electron. Everything is for 528 to 548 eV. The edge is where the cross-section first reaches 0.25 Mb, the mean energy is weighted by it, and a peak is a maximum that stands out by 3% of the highest. An initial-state shift is the depth of r²SCAN's 1s level with no hole, less the mean in the perfect cell. For that, the levels of the half of the atoms that lie furthest from the defect are aligned with the perfect cell's. The O is the hydroxyl's, or at a vacancy the one within 4 Å whose level the vacancy changes most, up or down. It's compared with the O at the same site of the perfect film. A film's spectrum would be the mean over all its O. The initial-state shifts aren't corrected for the charged defect's periodic images or background. In, Ga and Zn count as bonded to O within 2.65, 2.35 and 2.5 Å, and to H within 2.45, 2.2 and 2.25, and H to O within 1.3.", "film's_making": "The film is modelled by 7 cubic, periodic and stoichiometric cells of 153 atoms, with no surface and no hydrogen of their own. A learned potential cooled each from a melt, at 30 K/ps from 1,900 to 700 K, at no pressure. Most compositions were cooled more slowly, but those like this one then tend to crystallise. 3 more of this film's cells were dropped for beginning to crystallise. r²SCAN relaxed the cells to zero pressure, though a cube keeps a shear stress of about 1 GPa, and aged them: it put a vacancy (neutral, and +2) or a proton at each O, or a hydride beside each metal atom, relaxed, undid that and relaxed again, and kept any form that was over 0.04 eV lower with no O–O or metal–metal bond. A wider search can still find lower ones. A sputtered or ALD film isn't made so, and its structure may differ.", "known_errors": "At three sites in r²SCAN with a whole hole, a 3×3×3 mesh in place of the four k-points changed the cross-section by 1% on average, and moved the edge and peaks by at most 0.1 eV, though a faint peak can come or go. No larger cell was tried, and no second code has repeated a spectrum.", "lab_check": "Six measured peaks of crystalline β-Ga₂O₃, In₂O₃ and Mg(OH)₂ were compared with our nearest ones. On the scale that we had fixed beforehand, from the highest peaks of ZnO and MgO, r²SCAN's with a whole hole were 1.0 eV off on average, or 30% of the peaks' spacing, which misses our bar of 15%. That matched different peaks of MgO, so after seeing the spectra we set the scale here on ZnO alone. On it the miss is 0.5 eV (15%) with a whole hole in either functional, which is no fresh test. Half a hole does as well on the oxides, but gives no separate first peak in the hydroxide. The heights weren't checked, and we found no measured spectrum of a film like these or of a defect.", "series": "O K edges: oxygen vacancies in amorphous In–Zn oxide (In:Zn = 1:3)", "cell": {"name": "cell 5, site 72", "atoms_with_no_defect": "In18 Zn54 O81", "side_Å": 12.4, "film's_density_g/cm³": 6.03}, "charge": "+2", "metals_about_the_vacant_site_in_the_perfect_film": "Zn4", "atoms_within_4_Å_of_the_defect_or_described_below,_by_their_numbers_in_this_cell,_xyz_in_Å": "the vacant site: 0.00 0.00 0.00; Zn 59: 1.04 1.40 -1.42; Zn 37: 1.78 -0.58 1.47; O 102: 1.07 -0.59 -2.22; Zn 39: -2.45 0.16 0.65; Zn 50: 0.78 -2.35 -1.32; O 126: 1.85 -2.15 0.28; O 151: 1.02 2.87 -0.05; O 79: -2.34 -1.20 2.01; O 114: 1.91 1.13 2.51; O 133: -3.12 0.81 -0.98; O 135: -0.22 1.87 -2.88; O 119: 0.92 -1.37 3.03; Zn 56: -0.41 -0.03 -3.49; O 140: -2.44 1.70 1.96; Zn 58: -2.40 -2.19 -1.76; O 146: -0.84 -3.35 -1.47; Zn 52: -0.96 -1.41 3.38; O 74: 3.73 -0.18 0.89; O 112: 2.93 1.85 -1.66; O 143: -2.18 -0.90 -3.15", "O": "atom 102", "is": "the most changed O within 4 Å", "neighbours_(and_how_many_O_each_metal_has)": "Zn at 1.97 Å (4 O), Zn at 2.00 Å (4 O), Zn at 2.03 Å (4 O), Zn at 2.15 Å (4 O)", "from_the_defect_Å": 2.53, "in_the_perfect_film": "Zn at 1.88 Å (4 O), Zn at 1.95 Å (4 O), Zn at 1.96 Å (4 O)", "moved_from_there_Å": 0.35, "initial-state_shift_in_r²SCAN_eV": 0.71, "of_which_the_change_from_the_perfect_film_eV": 0.96, "absorption_in_the_perfect_film": {"cross-section_in_Mb_at_every_0.5_eV_from_528_eV": {"r²SCAN, whole hole": "0.00 0.00 0.00 0.00 0.01 0.04 0.11 0.25 0.39 0.46 0.53 0.66 0.88 1.05 1.08 0.99 0.89 0.87 0.84 0.73 0.60 0.48 0.44 0.49 0.47 0.43 0.41 0.43 0.44 0.47 0.48 0.47 0.41 0.35 0.32 0.31 0.31 0.34 0.34 0.33 0.34", "r²SCAN, half a hole": "0.00 0.00 0.00 0.01 0.04 0.10 0.21 0.31 0.36 0.41 0.48 0.61 0.79 0.96 1.05 1.08 1.18 1.18 1.05 0.93 0.74 0.62 0.65 0.64 0.57 0.53 0.55 0.55 0.56 0.59 0.59 0.54 0.47 0.42 0.39 0.37 0.39 0.38 0.36 0.36 0.36", "LAK, whole hole": "0.00 0.00 0.00 0.00 0.01 0.05 0.14 0.29 0.41 0.47 0.54 0.68 0.89 1.04 1.06 0.94 0.84 0.83 0.81 0.69 0.58 0.47 0.43 0.46 0.44 0.40 0.40 0.41 0.43 0.46 0.47 0.46 0.40 0.34 0.31 0.31 0.31 0.33 0.33 0.33 0.33"}, "peaks_in_eV_(and_Mb)": {"r²SCAN, whole hole": "534.8 (1.09), 539.6 (0.49), 543.2 (0.48)", "r²SCAN, half a hole": "536.2 (1.20), 539.2 (0.66), 542.7 (0.60)", "LAK, whole hole": "534.8 (1.07), 539.6 (0.46), 543.0 (0.47)"}, "edge_eV": {"r²SCAN, whole hole": 531.51, "r²SCAN, half a hole": 531.18, "LAK, whole hole": 531.39}, "mean_energy_eV": {"r²SCAN, whole hole": 538.4, "r²SCAN, half a hole": 538.59, "LAK, whole hole": 538.32}}, "absorption_with_the_defect": {"cross-section_in_Mb_at_every_0.5_eV_from_528_eV": {"r²SCAN, whole hole": "0.00 0.00 0.00 0.00 0.00 0.00 0.04 0.20 0.56 0.81 0.80 0.83 0.91 1.06 1.12 1.00 0.77 0.60 0.57 0.54 0.54 0.56 0.55 0.53 0.53 0.49 0.44 0.40 0.40 0.42 0.46 0.46 0.45 0.42 0.34 0.30 0.31 0.34 0.38 0.44 0.46", "r²SCAN, half a hole": "0.00 0.00 0.00 0.00 0.01 0.03 0.12 0.35 0.61 0.67 0.72 0.81 0.93 1.14 1.28 1.19 0.97 0.88 0.77 0.67 0.67 0.69 0.68 0.68 0.65 0.59 0.55 0.52 0.51 0.54 0.55 0.56 0.54 0.44 0.38 0.37 0.38 0.41 0.47 0.50 0.49", "LAK, whole hole": "0.00 0.00 0.00 0.00 0.00 0.01 0.07 0.32 0.68 0.78 0.75 0.80 0.91 1.07 1.09 0.94 0.70 0.55 0.54 0.52 0.53 0.56 0.54 0.52 0.49 0.46 0.41 0.38 0.38 0.41 0.45 0.45 0.44 0.41 0.34 0.29 0.31 0.34 0.38 0.44 0.46"}, "peaks_in_eV_(and_Mb)": {"r²SCAN, whole hole": "534.9 (1.12), 543.2 (0.46)", "r²SCAN, half a hole": "535.1 (1.29), 543.6 (0.56)", "LAK, whole hole": "532.4 (0.78), 534.8 (1.10), 538.5 (0.56), 543.2 (0.45)"}, "edge_eV": {"r²SCAN, whole hole": 531.59, "r²SCAN, half a hole": 531.31, "LAK, whole hole": 531.39}, "mean_energy_eV": {"r²SCAN, whole hole": 538.37, "r²SCAN, half a hole": 538.52, "LAK, whole hole": 538.29}}, "change_from_the_perfect_film_eV": {"edge": {"r²SCAN, whole hole": 0.08, "r²SCAN, half a hole": 0.14, "LAK, whole hole": 0.01}, "mean energy": {"r²SCAN, whole hole": -0.03, "r²SCAN, half a hole": -0.07, "LAK, whole hole": -0.04}}, "run_times": ["r²SCAN ground state, with core levels and field gradients, in VASP, 2 runs (152 to 153 atoms): 447 to 571 s each on 16 vCPUs (AMD EPYC, Intel Xeon).", "r²SCAN single point with a core hole, and its absorption at that density, in VASP, 2 runs (152 to 153 atoms): 992 to 1,309 s each on 16 vCPUs (Intel Xeon).", "r²SCAN single point with half a core hole, and its absorption at that density, in VASP, 2 runs (152 to 153 atoms): 1,436 to 1,735 s each on 16 vCPUs (AMD EPYC, Intel Xeon).", "LAK single point with a core hole, and its absorption at that density, in VASP, 2 runs (152 to 153 atoms): 1,260 to 1,637 s each on 16 vCPUs (AMD EPYC, Intel Xeon).", "LAK ground state, with core levels and field gradients, in VASP, 2 runs (152 to 153 atoms): 523 to 525 s each on 16 vCPUs (AMD EPYC, Intel Xeon)."]}